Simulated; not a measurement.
{"formula": "Ra2BiAmO6", "space_group": "C2/m", "property": "refractive index and optical absorption", "method": {"name": "r²SCAN by independent particles, moved to HSE06's gap, without excitons, local fields, phonons or spin–orbit coupling", "program": "dft", "known_error": "We have no test on magnets, and in our tests on 54 other crystals with direct gaps over 1.2 eV, it missed the refractive index measured below the gap by 3% on average."}, "notes": ["In a magnet one shift for all transitions is crude, and those within an ion's own shell, which colour many such crystals, are missing. With Bi and Am, spin–orbit coupling could lower the edge by anything from almost nothing to about 1.2 eV, and no value from this spectrum is corrected for that. If p, d or f levels of Bi and Am form a band edge, spin–orbit coupling mixes them, which can brighten a weak or forbidden transition, though not one that parity forbids, and can shrink the spread between polarisations. r²SCAN misplaces the f levels of Am, so the transitions from or to them are unreliable.", "Spin–orbit coupling, which is left out, splits a partly filled f shell, and may change the gap and this spectrum markedly.", "The onsets share the error of HSE06's gap. We have no test on such magnets, and in our tests on four magnetic dioxides of actinides HSE06 missed the measured gap by 0.3 eV on average.", "The remaining notes are on the crystal's structure and ground state.", "Nearly all the compounds of Am and Ra from which the hull is built are copies of like elements' compounds, so a missing competing phase is likelier than usual.", "A partly filled 5f shell has several states in r²SCAN, and a calculation can end in one that is up to 0.1 eV per atom above the lowest, with another gap and another ranking of the magnetic orders. In our tests against measurement, r²SCAN bound trivalent americium too weakly, by about 0.8 eV for each Am atom, and tetravalent by 0.4. So it can make americium divalent where it really isn't.", "The ground state's moments on americium are the spins alone, without the orbital moments that spin–orbit coupling brings. In trivalent americium, the usual kind, the orbital moment cancels the spin, so americium may really have no moment.", "r²SCAN puts the filled 5f levels of americium too high and the empty ones too low, so the real gap may be much wider than r²SCAN's, as it was by 1.5 to 2 eV in our tests of three dioxides.", "r²SCAN can choose the wrong magnetic order, or give one to a crystal that really has none."], "caution": "The crystal's structure or ground state is in some doubt; see the notes after the results.", "values": {"refractive_index_at_long_wavelengths": 2.87, "electronic_permittivity": 8.25, "refractive_index_at_589_nm": 3.38, "refractive_index_at_589_nm_by_polarisation": {"at 54° from c": 2.73, "along b": 2.92, "at 19° from a": 4.78}, "birefringence_at_long_wavelengths": 0.178, "birefringence_at_589_nm": 2.046, "abbe_number": null, "onset_of_direct_absorption_at_1_per_μm_eV": 1.48, "onset_above_band_gap_eV": 0.1, "onset_of_direct_absorption_at_10_per_μm_eV": 1.66, "direct_absorption_at_589_nm_per_μm": 42, "efficiency_of_an_ideal_solar_cell_0.5_μm_thick_by_direct_absorption_percent": 29.2}, "structure": {"cell": {"a": 10.837, "b": 6.245, "c": 6.279, "beta": 125.47}, "sites": [["Ra", "4i", 0.2498, 0, 0.752], ["Bi", "2a", 0, 0, 0], ["Am", "2d", 0, 0.5, 0.5], ["O", "4i", 0.2582, 0, 0.3024], ["O", "8j", 0.024, 0.2573, 0.7654]], "relaxed_in": "r²SCAN", "starting_structure": "a guess, made by putting other elements into another crystal's structure, with its cell estimated from like compounds, by learned potentials and a fit to DFT's volumes"}, "ground_state": {"method": "r²SCAN", "program": "dft", "energy_above_hull_meV_per_atom": 0, "magnetic_order": "antiferromagnetic"}, "notes_on_the_results": {"notes": ["Every transition is moved up by 0.49 eV, which makes the least direct gap 1.47 eV, as in HSE06. The band gap in HSE06 is 1.38 eV, and without phonons nothing is absorbed between the two.", "The transition across r²SCAN's least direct gap is weak: its Kane energy 2|p|²/m is 0.90 eV, as a mean over polarisations. The first transition at that point whose mean Kane energy is 1 eV or more lies 0.67 eV higher.", "Some polarisation reaches 1 per μm at 1.47 eV, and at 1.62 eV all of them do, a spread of 0.14 eV. The first polarisation lies along b and the last at 13° from a, 90° apart.", "Up to 8 eV, the mean ε₂, smoothed by 0.1 eV, has peaks of 14 at 2.2 eV, 4.1 at 4.4 eV and 3.7 at 5.6 eV.", "Light of 589 nm lies above the direct gap, so the index there is the real part of a complex one, which we haven't tested and which can change fast with the wavelength. The mean index doesn't rise from 656 nm to 486, where it is 3.95 and 0.82, so it has no Abbe number.", "Sunlight (AM1.5G) offers 33.7 mA/cm² above the band gap of 1.38 eV, of which a film 500 nm thick on a mirror, with no reflection at its front, absorbs 29.4 by direct transitions. With only the radiative loss of a perfect absorber with that gap, a film's efficiency would be 29.2%.", "The remaining notes are on the crystal's structure and ground state.", "One compound that might be among its lowest competing phases, Ra₁₀Bi₉AmO₃₀ (structure by analogy, space group P-1, with 50 atoms in its primitive cell), went uncalculated, so the energy above the hull may be too low."]}, "run_times": {"this_property": ["HSE06 single point with band energies, 2 runs (20 atoms, 18 k-points, bands at 5 k-points, spin-polarised): 7.3 to 16 min each on 32 vCPUs (Intel Xeon).", "PBEsol+U single point, 2 runs (20 atoms, 9 k-points, spin-polarised): 15 to 32 s each on 4 vCPUs (Intel Xeon).", "PBEsol+U search for the lowest filling of the orbitals (20 atoms, 9 k-points, spin-polarised, light settings): 98 s on 4 vCPUs (Intel Xeon).", "r²SCAN single point with independent-particle optics, 2 runs (20 atoms, 108 k-points, spin-polarised): 1.8 min (1 k-point for the optics, 72 empty bands) and 29 min (114 empty bands, k·p interpolation between the k-points) on 16 vCPUs (Intel Xeon).", "Together these used 21 vCPU-hours."]}}